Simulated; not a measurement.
{"step": "SiH4* → SiH3* + H*", "covered_by": "I*, 7 in the cell, or 6.3 a nm²", "face": "Mo(321)", "about": "Part of a network of reactions for the thermal atomic layer deposition of Mo on itself. The slab was cut from the crystal at rev-vdW-DF2's lattice (a = 3.149 Å), and is 8.2 Å thick, with its lowest 45% of atoms held. It has narrow (110) terraces, between close-packed steps. In rev-vdW-DF2's tests of this slab with Cl, CO and an adatom, a finer k-mesh than the energies' moved an energy of adsorption by up to 0.02 eV (0.9%), a wider cell (where the site was the same) by 0.010 eV (0.5%), and more held layers by 0.007 eV (0.4%), where the percentages are of those energies' mean size.", "method": "Plane-wave PAW DFT in our DFT code. rev-vdW-DF2 made the structures and vibrations, from starts that learned potentials proposed, and r²SCAN+rVV10, optB88-vdW and RPBE are single points on those structures. optB88-vdW is close kin to rev-vdW-DF2, so their agreement shows little. RPBE has no dispersion, so it binds large fragments too weakly, to the slab and to each other. A star marks what is adsorbed. Energies are electronic, with no zero-point energy unless they say so. PET-MAD ran with D3 dispersion. The slab is Mo66, with its lowest 30 atoms held, in a cell of 1.11 nm² by 25 Å, with a dipole correction. Its k-mesh is 2×2 shifted for structures and 3×3 for energies, which are extrapolated from a Gaussian smearing of 0.2 eV. Each energy had a search for lower electronic states. rev-vdW-DF2's also tested for a magnet, and the other methods have spin only where it found one. In a bond or a structure the slab's atoms are marked (s) and the layer's (l), and z is from the slab's highest atom under the layer alone. Atoms count as bonded within 1.22 times the sum of their covalent radii plus 0.1 Å, and hollows of different stacking aren't told apart. Wavenumbers are with the slab held still, so by the reduced mass the stretch of a bond to one of its atoms is too low, by up to about half where that atom is much the lighter. The layer is held still too, so the stretch of a heavy atom's bond to one of its light atoms can be several times too low. The layer's copies are spectators, and whatever the equation names is added to them. Every structure has that same count, which stay whole on the slab but are arranged anew, and its energy is taken against the layer alone, as its own search arranged it, which needn't be the lowest way. What is added can squeeze the spectators into the rest of a small cell, which can cost more than on a wide face at this coverage. Only a metal atom that is added, bare or in a complex, may bond to spectators, and not if one of its ligands is their like. Any other bond to one counts as another species, and so as another step. Whether such a layer would form, or last at a process's temperature, isn't tested here. Each reactant and product is at its lowest found, in a cell of its own with the whole layer. But SiH4* was sought by landing the free molecule, so a lower form may lie behind a barrier. A path may pass through such a form, and the values still count from the given one.", "the_layer_alone_in_rev-vdW-DF2": {"copies_by_their_bonds": {"I to 3 Mo": 3, "I to 2 Mo": 3, "I to 5 Mo": 1}}, "search": "The learned potential PET-MAD began 18 scans and 40 guesses with the bonds half made, tried tops in 48 further arrangements of the spectators, and refined the lowest. DFT tried 3 of its lowest paths, and a lower one may exist. Moves between sites, of the spectators too, are taken to be faster than the step.", "known_errors": ["Against 15 barriers of small molecules on Ru, Rh, Ir and NiAl, derived from measurements (three are those of functionals that match molecular beams, one of them RPBE), the mean absolute error was 0.41 eV (46% of the mean size) in rev-vdW-DF2, 0.50 (55%) in r²SCAN+rVV10, 0.35 (39%) in optB88-vdW and 0.16 (18%) in RPBE. On average rev-vdW-DF2 put the 7 from the gas 0.56 eV (77%) too low, the 5 splittings on the surface 0.29 eV (31%) too low and the 3 recombinations 0.28 eV (22%) too high. In rev-vdW-DF2, 29 differences between them of over 0.2 eV (0.87 on average) were 58% off, and 86% had the right sign. So rev-vdW-DF2 missed our pass mark (0.2 eV and 25%, with differences under 50% off and 85% right in sign). RPBE met it. Trends between faces are barely tested. No measured case had a halogen, a precursor or a large ligand, or was on Mo or a silicide.", "That check is of clean faces. Among spectators only two values were checked, water's binding among O on Ru and CO's barrier to burning among O on Rh (with 0.44 of a layer, against the measured 0.5), and the mean absolute error was 0.18 eV (20% of the mean size) in rev-vdW-DF2, 0.33 (37%) in r²SCAN+rVV10, 0.18 (21%) in optB88-vdW and 0.27 (30%) in RPBE. These are too few for a pass.", "A lower arrangement may exist. A fragment that is no step's reactant has seldom had such a start.", "Of 161 random states and tops on covered faces, a search twice as long from another seed found one lower by over 0.1 eV for 29 (18%), by 1.12 eV at most, and only a higher one for 25. It found one for 1 of the 2 that had none.", "In 14 random cases with no spin in the narrower cells, VASP's r²SCAN+rVV10 gave the saddles' heights over their two ends within 0.008 eV of this program's on average (1.0% of their mean size), and 0.04 eV at worst."], "outcome": "The top is a saddle that was converged on DFT's forces, with a negative curvature along its mode. DFT relaxations from its two sides gave the structures before and after it. Those could stop at 0.05 eV/Å, so either may be a shelf and no true minimum.", "top_above_the_reactants_eV": {"covered": {"rev-vdW-DF2": 0.01, "r²SCAN+rVV10": 0.02, "optB88-vdW": 0.02, "RPBE": 0.02, "range": "0.01 eV, of values near zero (0.01 eV without RPBE)"}}, "top_above_the_free_molecule_eV": {"covered": {"rev-vdW-DF2": -1.02, "r²SCAN+rVV10": -1.24, "optB88-vdW": -0.83, "RPBE": -0.2, "signs": "agree"}}, "top_above_the_products_eV": {"covered": {"rev-vdW-DF2": 1.2, "r²SCAN+rVV10": 1.33, "optB88-vdW": 1.02, "RPBE": 0.97, "range": "0.36 eV, 32% of their mean size (0.31 eV without RPBE)"}}, "reaction_energy_eV": {"covered": {"rev-vdW-DF2": -1.19, "r²SCAN+rVV10": -1.31, "optB88-vdW": -1.0, "RPBE": -0.95, "range": "0.36 eV, 32% of their mean size (0.31 eV without RPBE)", "signs": "agree"}}, "entrance": "PET-MAD pressed the molecule through the layer onto the slab and lifted it off in several ways, and DFT relaxed only the highest point of the lowest one or two, with the height of its centre held and springs that keep its bonds from stretching far, which can raise it. A point whose layer then moved by over 0.8 Å is passed over, so the easiest way in may be lower. It lay 2.5 Å from the slab, and at -0.02 eV against the free molecule in rev-vdW-DF2. So no clear barrier over the gas was seen, but the potential may hide one further in. The layer moved by up to 0.3 Å in that relaxation, so a point further in may lie higher.", "rates": {"about": "By transition-state theory, at kT/h over the highest in free energy of the top and the two sides, with no tunnelling, diffusion or count of equivalent paths. Where two fragments meet, a constant is per site, and is to be multiplied by both coverages. The adsorbate's atoms vibrate harmonically on a rigid slab, with imaginary modes and those under 50 cm⁻¹ raised to that, which understates the entropy of what is loosely bound. They leave out the layer's own vibrations and the entropy of its arrangements.", "°C": [200, 300, 400], "forward": "In every method its free energy only falls, so it's at the theory's ceiling of kT/h, about 1e13 per s.", "backward": {"rev-vdW-DF2_zero_point_change_to_the_top_eV": -0.11, "rev-vdW-DF2_prefactor_over_the_top_at_300_°C_per_s": "1.5e+13", "log10_rate_constant_per_s": {"rev-vdW-DF2": [1.1, 3.3, 4.9], "r²SCAN+rVV10": [-0.2, 2.2, 4.0], "optB88-vdW": [3.1, 4.9, 6.3], "RPBE": [3.6, 5.4, 6.7], "range": [3.8, 3.2, 2.7], "range_without_RPBE": [3.3, 2.7, 2.3]}}, "from_the_gas": {"about": "Of an ideal gas that is trapped at every collision, and then either leaves or takes this step, on 15 sites a nm². It assumes a free way to where the path begins, which may be a ready hole in the layer, so the real chance may be orders of magnitude lower.", "collisions_per_site_and_s_at_10_Pa": [14000.0, 13000.0, 12000.0], "log10_chance_per_collision_if_the_way_in_is_free": {"rev-vdW-DF2": [0.0, 0.0, 0.0], "r²SCAN+rVV10": [0.0, 0.0, 0.0], "optB88-vdW": [0.0, 0.0, 0.0], "RPBE": [-0.9, -1.2, -1.3], "range": [0.9, 1.2, 1.3], "range_without_RPBE": [0.0, 0.0, 0.0]}}}, "in_rev-vdW-DF2": {"apart": {"SiH4*": "Si to 3 Mo; H to 1 Mo (×2); H to 3 Mo", "H*": "H to 2 Mo", "SiH3*": "Si to 6 Mo; H to 1 Mo (×2)"}, "along_the_path": {"before": {"eV_against_the_top_on_the_structures_mesh": -0.01, "parting_Si1–H3_Å": 1.71, "bonded": "Si to 3 Mo; H to 1 Mo (×2); H to 3 Mo"}, "top": {"eV_against_the_top_on_the_structures_mesh": 0.0, "parting_Si1–H3_Å": 1.86, "bonded": "Si to 3 Mo; H to 1 Mo (×2); H to 3 Mo"}, "after": {"eV_against_the_top_on_the_structures_mesh": -0.23, "parting_Si1–H3_Å": 2.81, "bonded": "Si to 3 Mo; H to 3 Mo (×2); H to 1 Mo"}}, "at_the_top": {"bonds_to_the_slab_Å": {"Si1–Mo(s)": [2.45, 2.62, 2.89], "H3–Mo(s)": [1.85], "H4–Mo(s)": [2.09], "H5–Mo(s)": [1.89, 2.06, 2.08]}, "own_bonds_Å": {"Si1–H2": 1.5, "Si1–H3": 1.86, "Si1–H4": 1.55, "Si1–H5": 1.85}, "bader_charge_e": -0.66, "bader_charges_e": {"Si1": 1.46, "H2": -0.63, "H3": -0.39, "H4": -0.63, "H5": -0.47}, "work_function_eV": {"the_layer_alone": 4.52, "with_it": 4.72}, "wavenumbers_cm-1": "374i 159 223 328 446 476 545 639 712 904 955 1249 1477 1800 2115", "to_the_nearest_spectators_Å": ["H4–I(l) 2.79", "H3–I(l) 3.33", "H3–I(l) 3.51"], "structure_Å": "Si1 0.00 0.00 0.88; H2 0.70 -0.47 2.11; H3 -0.11 1.85 0.70; H4 -1.48 -0.16 1.33; H5 -0.15 -1.71 0.17; Mo(s) -0.14 -0.95 -1.56; Mo(s) 0.81 1.52 -0.87; Mo(s) -2.23 -1.66 0.09; Mo(s) -0.15 -3.76 -0.05; I(l) -3.93 -0.81 2.49; I(l) -3.17 3.10 1.13; I(l) 0.24 4.85 2.48"}}, "notes": ["The clean face's top is no saddle."], "doubts": ["Some of these results are doubtful; see the notes after them."], "notes_on_the_results": {"doubts": ["In rev-vdW-DF2 2 of 6 starts of SiH4* didn't stay as they were. The lowest of those became SiH3* + H*, 0.21 eV below the given state, which may be short-lived.", "On PET-MAD 28 of 56 starts of SiH4* broke up, so it may split where it reaches the slab, as most of those starts put it in a ready hole in the layer. Its state is only the lowest that stayed whole."]}, "run_times": ["a search for a fragment's layers with the learned potential PET-MAD (78 atoms): 1,413 s on 16 vCPUs (AMD EPYC).", "anneals by molecular dynamics, and relaxations with a learned potential, and not DFT (73 atoms): 92 s on one shared H100.", "relaxations with a learned potential, and not DFT (73 atoms): 1 s on one shared H100.", "rev-vdW-DF2 relaxation of a slab in our DFT code, 5 runs (73 atoms): 105 to 233 s each on 16 vCPUs (AMD EPYC).", "rev-vdW-DF2 single point on a slab in our DFT code, with a search for lower electronic states, 3 runs (73 to 78 atoms): 36 to 488 s each on 16 vCPUs (AMD EPYC, Intel Xeon).", "a search for a fragment's poses with the learned potential PET-MAD (71 atoms): 229 s on 16 vCPUs (AMD EPYC).", "a search for a step's saddles with the learned potential PET-MAD, 2 runs (71 to 78 atoms): 276 to 475 s each on 16 vCPUs (AMD EPYC).", "a search for a fragment's poses among spectators with the learned potential PET-MAD (78 atoms): 610 s on 16 vCPUs (Intel Xeon).", "rev-vdW-DF2 search for a saddle and its ends in our DFT code, with the learned potential PET-MAD choosing the steps (78 atoms): 2,027 s on 16 vCPUs (Intel Xeon).", "r²SCAN+rVV10 single point on a slab in our DFT code, with a search for lower electronic states, 2 runs (73 to 78 atoms): 234 to 396 s each on 16 vCPUs (AMD EPYC, Intel Xeon).", "optB88-vdW single point on a slab in our DFT code, with a search for lower electronic states, 2 runs (73 to 78 atoms): 68 to 87 s each on 16 vCPUs (AMD EPYC).", "RPBE single point on a slab in our DFT code, with a search for lower electronic states, 2 runs (73 to 78 atoms): 51 to 60 s each on 16 vCPUs (AMD EPYC).", "rev-vdW-DF2 force constants of an adsorbate by finite differences in our DFT code (78 atoms): 654 s on 16 vCPUs (AMD EPYC)."]}